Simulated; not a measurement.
{"property": "core-level binding energies and their shifts (XPS)", "surface": "Ir(111), with a quarter layer of O in fcc hollows (2×2)", "species": "ClF3 (chlorine trifluoride), after a reaction on the surface. It is split into Cl (bonded to the surface's Ir) and 3 × F (bonded to the surface's Ir). Within the adsorbate 3 Cl–F bonds opened.", "structure_from": "r²SCAN+rVV10 in our DFT code relaxed it, after a search with a learned potential. That search was for the whole adsorbate and met this product on the way, so other products may lie lower, and the barrier to it wasn't calculated. In that functional it lies at -7.30 eV from the clean slab and the free adsorbate.", "series": ["Core levels of the products of the adsorption of fluorinating gases on Ir(111), with a quarter layer of O in fcc hollows (2×2), changing the gas", "Core levels of the products of the adsorption of the compounds MF3 on Ir(111), with a quarter layer of O in fcc hollows (2×2), changing the central atom M", "Core levels of the products of the adsorption of ClF3 on metals with adsorbed O, changing the metal, with its usual cover of O"], "slab": "The slab was cut from the bulk crystal, with 4 atomic layers. The lowest 2 are held at the bulk's places. Here its cell has 64 Ir, 4 O, Cl and 3 F in all, on 1.02 nm², which makes 0.98 of the added species per nm².", "definition": "A binding energy is the energy that takes one electron out of that atom's core shell, with the other electrons relaxed and the nuclei held, as in the main line of an X-ray photoelectron spectrum (XPS). It counts from the Fermi level. For a shift from a gas, the clean face's work function is added. A shift is this line less the other, so that a positive one is a higher binding energy. Its initial-state part is the change in the depth of the shell's Kohn–Sham level without a hole, and its final-state part is the rest, which is negative where the hole is better screened. Satellites, multiplets and vibrations are left out.", "method": "Plane-wave PAW DFT in VASP 6.6.1, in r²SCAN, RPBE and PBEsol, all on that one structure, with a cutoff of 450 eV, real-space projectors, Gaussian smearing of 0.15 eV, a shifted 3×3 mesh, and the Coulomb kernel cut off across the vacuum. The PAW files are Ir, O, Cl_GW and F. Each energy is the difference of two self-consistent total energies, with and without the hole (ΔSCF). The hole is spherical and has no spin, and the rest of the core is frozen. The runs have no spin. The electron goes to the Fermi level. Our own classical correction, for a charge and its mirror image with the calculated dipole, takes out the repulsion of the hole's periodic images. Charges are Bader's, from critic2, and count the hole's own. They're only a rough guide to a shift, since a hole makes its atom's basin swell, and the border between two atoms of one element moves easily. So a species' gain of Bader electrons overstates what the hole draws from the slab, most of all where its atom is bonded to the surface. A bond here is a distance within about 0.4 Å of the sum of two covalent radii.", "scale": "The calculation gives only differences, so each functional is made to match one measured line of each element, which no shift depends on: Cl 2p3/2 at 207.39 eV in HCl gas (as given by Beach, 1985); F 1s at 694.31 eV in HF gas (as given by Beach, 1985); Ir 4f7/2 at 60.8 eV from the Fermi level in iridium (as given by the X-Ray Data Booklet).", "known_errors": "Our lab check was on faces of metals, clean and with atoms or small molecules. r²SCAN missed 19 measured shifts of the substrate's own top atoms by 0.07 eV on average, or 20% of their mean size (RPBE by 0.06 eV and PBEsol by 0.06 eV), and by 0.1 at most, and had the right sign in 15 of the 15 of 0.2 eV or more. It missed 34 binding energies by 0.20 eV on average, or 0.05% (RPBE by 0.26 eV and PBEsol by 0.27 eV), and by 0.7 at most. In a change of those from one species or surface to another it missed by 0.29 eV, or 23% of the changes' mean size. That met our own marks. It had no case like this one, with such a species on this sort of substrate, so these values' errors may be larger. On the molecules by which we chose the PAW files, r²SCAN's shifts differed on average from those of all-electron PySCF, whose whole core relaxes, by 0.09 eV for Cl (3%; 7 molecules; 0.03 eV in the final-state part alone) and 0.03 eV for F (3%; 8 molecules; 0.01 eV in the final-state part alone). No all-electron calculation has tested the frozen core of Ir. In tests on Al, Cu or Ru, a line moved by 0.02 eV on average and 0.07 at most with the holes twice as far apart, at the same coverage (6 holes, in PBEsol); by 0.01 eV on average and 0.02 at most with a finer k-mesh (6 holes, in PBEsol); by 0.04 eV on average and 0.14 at most with a cutoff of 600 eV and exact projectors (6 holes, in r²SCAN). At the top of a tall species the holes' distance moved one by 0.11 eV. No thicker slab of a metal was tested. No shift of a surface species from a free molecule was checked against measurements, and such a one also has the error of the face's vacuum level. The lines are for this coverage, and include the field of the species in the other cells. In three PBEsol tests outside metals, a quarter of the coverage moved a line by 0.14 to 0.37 eV, or 14 to 27% of the species' change to the vacuum level. A line also depends on its structure: bonds 0.02 Å shorter moved one molecule's Hf 4f by 0.22 eV.", "substrate": {"about": "Its own lines are of a hole in a supercell of 64 atoms of the bulk crystal, at the slab's calculated lattice. The scales' crystals have lattices of their own, so even a pure metal's line can differ a little from the one that sets its scale.", "binding_energy_eV": {"Ir 4f7/2": {"r²SCAN": 60.81, "RPBE": 60.81, "PBEsol": 60.81}}, "clean_face's_work_function_eV": {"r²SCAN": 5.71, "RPBE": 5.47, "PBEsol": 5.73}, "work_function_with_the_species_in_r²SCAN_eV": 6.62}, "lines": [{"line": "Cl 2p3/2", "atom": "Cl1", "which_is": "Cl, bonded to 3 Ir of the surface", "atoms_like_it_with_itself": 1, "bond_lengths_ang": {"surface Ir": [2.5, 2.5, 2.5]}, "height_over_the_clean_face's_outermost_heavy_atom_ang": 0.8, "binding_energy_eV": {"r²SCAN": 198.01, "RPBE": 198.13, "PBEsol": 198.21}, "shifts": [{"from": "free ClF3's Cl bonded to 3 F", "eV": {"r²SCAN": -9.07, "RPBE": -8.89, "PBEsol": -8.63}, "initial-state_part_in_r²SCAN_eV": -4.49, "final-state_part_in_r²SCAN_eV": -4.58}], "in_r²SCAN": {"bader_charge_without_and_with_the_hole_e": [-0.22, 0.09], "species'_gain_of_bader_electrons_with_the_hole": 0.73, "correction_for_the_hole's_images_already_included_eV": 0.0}}, {"line": "F 1s", "atom": "F2", "which_is": "F, bonded to Ir of the surface", "atoms_like_it_with_itself": 3, "bond_lengths_ang": {"surface Ir": [1.94]}, "height_over_the_clean_face's_outermost_heavy_atom_ang": 0.7, "binding_energy_eV": {"r²SCAN": 681.82, "RPBE": 681.97, "PBEsol": 682.07}, "shifts": [{"from": "free ClF3's F bonded to Cl (the mean of 3 such atoms, at 693.16 eV in r²SCAN, which lie from 692.35 to 694.77)", "eV": {"r²SCAN": -5.63, "RPBE": -5.55, "PBEsol": -5.37}, "initial-state_part_in_r²SCAN_eV": -2.27, "final-state_part_in_r²SCAN_eV": -3.36}], "in_r²SCAN": {"bader_charge_without_and_with_the_hole_e": [-0.56, 0.02], "species'_gain_of_bader_electrons_with_the_hole": 0.5, "correction_for_the_hole's_images_already_included_eV": -0.02}}, {"line": "Ir 4f7/2", "atom": "Ir3", "which_is": "surface Ir bonded to O and 9 Ir, and to Cl of the species", "atoms_like_it_with_itself": 3, "bond_lengths_ang": {"O": [2.04], "Ir": "2.63 to 2.83", "species Cl": [2.5]}, "height_over_the_clean_face's_outermost_heavy_atom_ang": -1.2, "binding_energy_eV": {"r²SCAN": 60.81, "RPBE": 60.8, "PBEsol": 60.81}, "shifts": [{"from": "the substrate's own line", "eV": {"r²SCAN": 0.0, "RPBE": -0.01, "PBEsol": 0.0}, "initial-state_part_in_r²SCAN_eV": -0.03, "final-state_part_in_r²SCAN_eV": 0.03}], "in_r²SCAN": {"bader_charge_without_and_with_the_hole_e": [0.34, 0.17], "correction_for_the_hole's_images_already_included_eV": 0.0}}, {"line": "Ir 4f7/2", "atom": "Ir4", "which_is": "surface Ir bonded to 9 Ir, and to F of the species", "atoms_like_it_with_itself": 3, "bond_lengths_ang": {"Ir": "2.68 to 2.74", "species F": [1.94]}, "height_over_the_clean_face's_outermost_heavy_atom_ang": -1.2, "binding_energy_eV": {"r²SCAN": 60.8, "RPBE": 60.81, "PBEsol": 60.83}, "shifts": [{"from": "the substrate's own line", "eV": {"r²SCAN": -0.01, "RPBE": 0.01, "PBEsol": 0.02}, "initial-state_part_in_r²SCAN_eV": -0.04, "final-state_part_in_r²SCAN_eV": 0.03}], "in_r²SCAN": {"bader_charge_without_and_with_the_hole_e": [0.32, 0.13], "correction_for_the_hole's_images_already_included_eV": 0.0}}], "agreement_of_the_functionals": {"shifts_whose_sign_they_agree_on": 2, "shifts_whose_sign_they_disagree_on": 0, "other_shifts_within_0.1_eV_of_zero_in_one_or_more": 2, "their_mean_span": "0.18 eV, or 5% of the shifts' mean size"}, "clean_face's_top_atoms'_binding_energies_in_r²SCAN_eV": ["Ir bonded to O and 9 Ir, 1.2 Å deep: 60.71", "Ir bonded to 9 Ir, 1.3 Å deep: 60.08", "Ir bonded to 12 Ir, 3.4 Å deep: 60.88"], "structure": {"about": "In Å, with z along the outward normal. The atoms with lines are numbered, and the rest of the species and the slab's nearest atoms follow.", "cell_ang": [[10.844, 0.0, 0.0], [-5.422, 9.391, 0.0], [0.0, 0.0, 19.0]], "atoms": ["Cl1 0.00 0.00 0.00", "F2 -0.01 -3.14 -0.10", "Ir3 0.00 1.53 -1.99", "Ir4 -2.74 1.58 -2.03", "F 2.71 1.58 -0.10", "F -2.73 1.57 -0.10", "Ir 2.73 1.58 -2.03", "Ir 0.00 -3.16 -2.03", "O 0.00 3.20 -0.82", "Ir 1.31 -0.76 -1.99", "Ir -1.32 -0.76 -1.99", "Ir -4.05 2.34 -4.24", "Ir -1.36 2.34 -4.21", "Ir -2.71 0.00 -4.21", "Ir -5.43 1.48 -2.02", "Ir -4.00 3.96 -2.02", "Ir -0.01 0.00 -4.24", "Ir 1.36 2.34 -4.21", "Ir -1.42 3.98 -2.00", "Ir -4.16 -0.76 -2.00", "Ir 1.41 3.98 -2.00", "O -5.43 3.13 -0.85", "O 2.65 7.79 -0.82", "O -8.08 -1.59 -0.82", "Ir 3.98 3.96 -2.02", "Ir 2.68 6.18 -2.00", "Ir -2.69 6.18 -2.00", "Ir -6.70 -0.76 -2.00"]}, "run_times": ["the ground state of a slab in VASP, in PBEsol and then RPBE and then r²SCAN (72 atoms): 1,617 s on 16 vCPUs (AMD EPYC).", "a core hole of a slab in VASP, in PBEsol and then RPBE and then r²SCAN, 4 runs (72 atoms): 1,754 to 12,630 s each on 16 vCPUs (AMD EPYC, Intel Xeon)."]}